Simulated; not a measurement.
{"formula": "TiV5Fe6", "space_group": "Cmmm", "property": "plasma frequency and Fermi velocity", "method": {"name": "r²SCAN", "program": "The DFT code and BoltzTraP2 26.3.1", "known_error": "In our tests on 28 metals, its plasma frequencies missed the measured ones by 13% in the median and were mostly too high, most of all in the magnets Fe and FeSn, at 1.7 and 2.6 times the measured."}, "notes": ["BoltzTraP2 interpolated the bands from 11664 irreducible k-points. The sums over the Fermi surface are at 300 K, without spin–orbit coupling. The plasma frequency is Drude's, unscreened. All electrons are taken to have one mean free path λ, which isn't calculated. Correlations that make electrons heavier are left out.", "These are the figures of the magnetic order that is given, and can change much with that order.", "The remaining notes are on the crystal's structure and ground state.", "r²SCAN puts the magnetic metals Cr, Fe and Co too low in energy beside many of their compounds, so one that has been made can seem unstable, most of all where that element is among its competing phases.", "r²SCAN can give a metal moments that are too large, or that the real one lacks, and can choose the wrong order."], "structure": {"cell": {"a": 4.169, "b": 12.517, "c": 5.899}, "sites": [["Ti", "2a", 0, 0, 0], ["V", "2d", 0, 0, 0.5], ["V", "4i", 0, 0.3329, 0], ["V", "4j", 0, 0.3333, 0.5], ["Fe", "4l", 0, 0.5, 0.2556], ["Fe", "8n", 0, 0.1689, 0.2528]], "relaxed_in": "r²SCAN", "starting_structure": "a calculated one from the Alexandria database"}, "values": {"plasma_frequency_eV": 4.56, "rms_fermi_velocity_1e5_m_per_s": 3.73, "resistivity_times_mean_free_path_1e-16_ohm_m2": 9.43, "lowest_plasma_frequency_eV": 4.51, "highest_plasma_frequency_eV": 4.65, "resistivity_times_mean_free_path_along_best_axis_1e-16_ohm_m2": 9.06, "resistivity_times_mean_free_path_along_worst_axis_1e-16_ohm_m2": 9.68, "spin_polarisation_of_current_percent": 48}, "ground_state": {"method": "r²SCAN", "program": "dft", "energy_above_hull_meV_per_atom": 48, "magnetic_order": "ferrimagnetic"}, "notes_on_the_results": {"notes": ["The plasma frequency is 4.65 eV along c, 4.52 along a and 4.51 along b, with a root mean square of 4.56.", "The resistivity times λ is 9.06 × 10⁻¹⁶ Ω m² along c, 9.58 along a and 9.68 along b, with a harmonic mean of 9.43.", "The mean plasma frequency is 3.92 eV for the majority spin and 2.33 eV for the minority spin, which add in squares. In these sums the two spins have 0.47 and 0.26 states per eV and atom, with root-mean-square velocities of 4.00 and 3.18 × 10⁵ m/s. With one relaxation time, the current's spin polarisation is 48%, in favour of the majority spin."]}, "run_times": {"this_property": ["r²SCAN single point with band energies, 50 runs (12 atoms, 560 k-points, spin-polarised): from 26 s (bands at 394 k-points) to 71 s (bands at 432 k-points) on 16 vCPUs, summing to 31 min.", "BoltzTraP2, band interpolation and Boltzmann transport, 4 runs (12 atoms, 22 bands): from 8 s (99 irreducible k-points) to 23 s (1,576 irreducible k-points) on 4 vCPUs (Intel Xeon), summing to 51 s.", "BoltzTraP2, band interpolation and Boltzmann transport, 2 runs (12 atoms, 22 bands): 76 s (4,232 irreducible k-points) and 7.9 min (11,664 irreducible k-points) on 32 vCPUs.", "Together these used 13 vCPU-hours."]}}